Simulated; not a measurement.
{"formula": "Y2MnIr2", "space_group": "Immm", "property": "Bader charges", "method": {"name": "r²SCAN, with Bader's analysis of the density", "program": "our DFT code", "known_error": "In our tests on over 100 crystals, our DFT code's and VASP's mean charges of an element differed by 0.01 e in the median, and by about 0.3 e at most, in perchlorates, where our DFT code's match a calculation with all the electrons."}, "notes": ["A Bader charge is not an oxidation state: in a salt it's usually smaller, and in an alloy it also counts how the atoms share the space.", "Our own script averages the atoms' charges, and gives any maximum of the density on a bond between two like atoms of a non-metal or metalloid to those atoms.", "Electrons between the atoms, as in an electride, count as an atom's unless the density has a maximum there.", "The values leave out spin–orbit coupling.", "The remaining notes are on the crystal's structure and ground state.", "r²SCAN can give a metal moments that are too large, or that the real one lacks, and can choose the wrong order."], "caution": "The crystal's structure or ground state is in some doubt; see the notes after the results.", "values": {"mean_charges_e": {"Y": 1.68, "Mn": 0.39, "Ir": -1.87}, "mean_basin_volumes_Å3": {"Y": 15.2, "Mn": 15.9, "Ir": 27.6}}, "structure": {"cell": {"a": 4.217, "b": 5.73, "c": 8.397}, "sites": [["Y", "4i", 0, 0, 0.2948], ["Mn", "2b", 0, 0.5, 0.5], ["Ir", "4g", 0, 0.2702, 0]], "relaxed_in": "r²SCAN", "starting_structure": "a calculated one from the Alexandria database"}, "ground_state": {"method": "r²SCAN", "program": "our DFT code", "energy_above_hull_meV_per_atom": 0, "magnetic_order": "antiferromagnetic"}, "notes_on_the_results": {"notes": ["The remaining notes are on the crystal's structure and ground state.", "A non-collinear magnetic order, of which none was calculated, is likely to be lower.", "In its magnetic order, a distortion strains the crystal by up to 0.5% and shifts atoms by up to 0.02 Å, which is averaged out in the structure that is given."]}, "run_times": {"this_property": ["Our DFT code, r²SCAN single point with Bader charges (10 atoms, 432 k-points, spin-polarised): 50 s on 16 vCPUs (AMD EPYC)."]}}